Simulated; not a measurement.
{"formula": "Ba3Mg7In2", "space_group": "P2/m", "property": "electric field gradients and quadrupole couplings", "method": {"name": "r²SCAN", "program": "dft", "known_error": "In our tests on 74 crystals, 83 quadrupole couplings of various elements lay typically 10% from the measured ones, and within 25% four times in five, though small ones can be far off."}, "notes": ["The gradients are for atoms at rest. Vzz is the tensor's principal value of largest size. A coupling is the size of eQVzz/h, for the isotope's tabulated quadrupole moment Q (Stone, IAEA, INDC(NDS)-0833, 2021). A site's number counts its element's sites in the structure's order.", "Spin–orbit coupling is left out, which can move the gradients at and beside In. In our tests it moved some heavy elements' by next to nothing, and Bi's in Bi₂Se₃ by over half."], "caution": "Some of these results are doubtful; see the notes after them.", "structure": {"cell": {"a": 6.426, "b": 4.9, "c": 12.785, "beta": 100.09}, "sites": [["Ba", "1a", 0, 0, 0], ["Ba", "2m", 0.1586, 0, 0.378], ["Mg", "1e", 0.5, 0.5, 0], ["Mg", "2m", 0.4381, 0, 0.7979], ["Mg", "2n", 0.1609, 0.5, 0.8003], ["Mg", "2n", 0.3823, 0.5, 0.6069], ["In", "2n", 0.3002, 0.5, 0.188]], "relaxed_in": "r²SCAN", "starting_structure": "a calculated one from the Alexandria database"}, "values": {"sites": {"Ba1": {"Vzz_1e21_V_per_m2": 4.03, "asymmetry": 0.09, "isotope": "137Ba", "quadrupole_coupling_size_MHz": 23.0, "highest_NQR_line_MHz": 11.5}, "Ba2": {"Vzz_1e21_V_per_m2": 6.02, "asymmetry": 0.32, "isotope": "137Ba", "quadrupole_coupling_size_MHz": 34.4, "highest_NQR_line_MHz": 17.5}, "Mg1": {"Vzz_1e21_V_per_m2": -1.71, "asymmetry": 0.82, "isotope": "25Mg", "quadrupole_coupling_size_MHz": 8.23, "highest_NQR_line_MHz": 2.24}, "Mg2": {"Vzz_1e21_V_per_m2": 1.52, "asymmetry": 0.51, "isotope": "25Mg", "quadrupole_coupling_size_MHz": 7.32, "highest_NQR_line_MHz": 2.1}, "Mg3": {"Vzz_1e21_V_per_m2": -0.56, "asymmetry": 0.88, "isotope": "25Mg", "quadrupole_coupling_size_MHz": 2.67, "highest_NQR_line_MHz": 0.721}, "Mg4": {"Vzz_1e21_V_per_m2": 1.08, "asymmetry": 0.84, "isotope": "25Mg", "quadrupole_coupling_size_MHz": 5.19, "highest_NQR_line_MHz": 1.41}, "In": {"Vzz_1e21_V_per_m2": 5.67, "asymmetry": 0.24, "Vzz_axis": "towards a neighbouring Mg", "isotope": "115In", "quadrupole_coupling_size_MHz": 106, "highest_NQR_line_MHz": 17.6}}}, "ground_state": {"method": "r²SCAN", "program": "dft", "energy_above_hull_meV_per_atom": 84, "magnetic_order": "none"}, "notes_on_the_results": {"notes": ["By Löwdin's projections, In's p orbital along the axis of Vzz holds 1.10 electrons, and the two across it 1.13 each on average. These counts move charge from anions to cations, so they compare only between sites with like neighbours, and to about 0.03 electron. In our tests an imbalance of under 0.2 electron followed the gradient poorly.", "At Ba1, Ba2, Mg1, Mg2, Mg3 and Mg4, a coarser mesh of k-points may change the gradient by up to a quarter, or by 0.04 × 10²¹ V/m² where it is small.", "Where the asymmetry is near 1, Vzz's sign and axis say little."]}, "run_times": {"this_property": ["r²SCAN single point with electric field gradients, 2 runs (12 atoms): 13 s (216 k-points) and 17 s (504 k-points) on 16 vCPUs (AMD EPYC).", "r²SCAN single point (12 atoms, 216 k-points): 18 s on 16 vCPUs (AMD EPYC).", "Together these used 13 vCPU-minutes."]}}